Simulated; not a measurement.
{"formula": "CaPdSn", "space_group": "P-62m", "property": "Bader charges", "method": {"name": "r²SCAN, with Bader's analysis of the density", "program": "our DFT code", "known_error": "In our tests on over 100 crystals, our DFT code's and VASP's mean charges of an element differed by 0.01 e in the median, and by about 0.3 e at most, in perchlorates, where our DFT code's match a calculation with all the electrons."}, "notes": ["Sites are numbered by element in the order of the structure's list, and are given only where an element's atoms differ by 0.05 e or more.", "A Bader charge is not an oxidation state: in a salt it's usually smaller, and in an alloy it also counts how the atoms share the space.", "Our own script averages the atoms' charges, and gives any maximum of the density on a bond between two like atoms of a non-metal or metalloid to those atoms.", "Electrons between the atoms, as in an electride, count as an atom's unless the density has a maximum there.", "The values leave out spin–orbit coupling."], "caution": "The crystal's structure or ground state is in some doubt; see the notes after the results.", "structure": {"cell": {"a": 7.415, "c": 4.22}, "sites": [["Ca", "3f", 0.409, 0, 0], ["Pd", "1a", 0, 0, 0], ["Pd", "2d", "1/3", "2/3", 0.5], ["Sn", "3g", 0.7473, 0, 0.5]], "relaxed_in": "r²SCAN", "starting_structure": "a calculated one from the Open Quantum Materials Database"}, "values": {"mean_charges_e": {"Ca": 1.38, "Pd": -1.15, "Sn": -0.23}, "charges_of_unlike_sites_e": {"Pd1": -1.02, "Pd2": -1.21}, "mean_basin_volumes_Å3": {"Ca": 13.8, "Pd": 26.3, "Sn": 26.9}}, "ground_state": {"method": "r²SCAN", "program": "our DFT code", "energy_above_hull_meV_per_atom": 38, "magnetic_order": "none"}, "notes_on_the_results": {"notes": ["The remaining notes are on the crystal's structure and ground state.", "The crystal lies 38 meV per atom above another structure of this formula, one from the Materials Project in space group Pnma."]}, "run_times": {"this_property": ["Our DFT code, r²SCAN single point with Bader charges (9 atoms, 588 k-points): 32 s on 4 vCPUs (AMD EPYC)."]}}